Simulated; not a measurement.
{"formula": "Tl2Se", "space_group": "P-3m1", "property": "Bader charges", "method": {"name": "r²SCAN+rVV10, with Bader's analysis of the density", "program": "our DFT code", "known_error": "In our tests on over 100 crystals, our DFT code's and VASP's mean charges of an element differed by 0.01 e in the median, and by about 0.3 e at most, in perchlorates, where our DFT code's match a calculation with all the electrons."}, "notes": ["A Bader charge is not an oxidation state: in a salt it's usually smaller, and in an alloy it also counts how the atoms share the space.", "Our own script averages the atoms' charges, and gives any maximum of the density on a bond between two like atoms of a non-metal or metalloid to those atoms.", "Electrons between the atoms, as in an electride, count as an atom's unless the density has a maximum there.", "The values leave out spin–orbit coupling."], "caution": "The crystal's structure or ground state is in some doubt; see the notes after the results.", "values": {"mean_charges_e": {"Tl": 0.44, "Se": -0.87}, "mean_basin_volumes_Å3": {"Tl": 30.9, "Se": 32.7}}, "structure": {"cell": {"a": 4.455, "c": 5.495}, "sites": [["Tl", "2d", "1/3", "2/3", 0.2925], ["Se", "1a", 0, 0, 0]], "relaxed_in": "r²SCAN+rVV10", "starting_structure": "a calculated one, made by putting other elements into a structure from the Materials Project or the Crystallography Open Database and relaxing it with the learned potential PET-OMat"}, "ground_state": {"method": "r²SCAN+rVV10", "program": "our DFT code", "energy_above_hull_meV_per_atom": 15, "magnetic_order": "none"}, "notes_on_the_results": {"notes": ["The remaining notes are on the crystal's structure and ground state.", "The crystal's strongest bonds, judged by their lengths, formed layers before its relaxation, and now form a three-dimensional network.", "The crystal lies 15 meV per atom above another structure of this formula, one built by analogy with a form of Tl₂S, in space group P31m."]}, "run_times": {"this_property": ["Our DFT code, r²SCAN+rVV10 single point with Bader charges (3 atoms, 2,304 k-points): 31 s on 4 vCPUs (Intel Xeon)."]}}